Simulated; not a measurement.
{"title": "Electromigration: the electrons' wind on Mo as it jumps into a vacancy of Mo3Si", "method": "Plane-wave PAW DFT, at 570 eV with a Fermi–Dirac smearing of 0.1 eV and no spin–orbit coupling, in a cell of 128 sites at the cold lattice. r²SCAN relaxed this named jump's ends, from shaken starts, and its path, by a nudged elastic band of five images that also tried three routes to the side, and searched its start and top for lower electronic states. Other routes through the crystal weren't searched here. On a spline through that band, and with no further relaxation, 11 images (half of them by symmetry) gave self-consistent Hamiltonians on 4×4×4 k-points, which the program projected on s, p and d orbitals on 2×2×2. The highest energy is that of a parabola through the top three. The wind is from our own script, and not from that program. It sets each Hamiltonian into the infinite crystal, solves for the scattered waves at the Fermi level (broadened by 0.06 eV) to all orders, fills them as a current would with one relaxation time for all, and sums their work on the atom and its yielding neighbours. Between images it interpolates the Hamiltonians by a cubic, and takes more points of that wherever the force peaks. PBEsol, RPBE and LAK take the same path, scaled to each one's own volume of the crystal, and start from the same spin state. This is a jump in the bulk, whereas atoms in a thin line mostly move along its boundaries and faces. LAK's energies aren't given.", "our tests": "From cells of 64 sites to ones of 108 or 125, r²SCAN's K changed by 1 to 11% for the own atoms of Al, Cu and Mo, by 9 µΩ·cm (over half of a value near zero) for Rh's, and by 40% for Ni in NiAl. From about 100 sites to twice as many, it changed by 7% for that jump and by 4% for one of Al in CuAl2. Twice as many images changed it by 2% or less for Mn in Cu and Nb in Al3Nb, by 3 and 12 µΩ·cm (17% and nearly all, of values near zero) for Ir in IrAl and Rh in RhSi, and by 6 to 48% for Co in Cu, Rh, Ir, W and Co2Si, whose electronic state seems to switch on the way. A band of 11 images changed it by at most 5% in five crooked jumps, and twice the broadening raised Mo's by 11%. On unrelaxed jumps in PBEsol, a rough second route through the program's own linear response gave the force at the top within about 15% in Cu and Al and 35% in Mo. The single relaxation time is untested, and matters most where electrons and holes nearly cancel.", "lab check": "This method missed its lab check. Against 14 firmly measured effective charges times resistivities, nearly all in noble or simple metals, the main method had the wrong sign in 1 (sodium, whose cold cell distorted), and erred by a factor of 1.7 on average, with a wrong sign counted as tenfold. Against 14 less certain ones it had the wrong sign in 4, and the factor was 3.3. In transition metals its sign was wrong in 3 of 4. Most measurements include the direct force, and laboratories differ severalfold. We found none for Ru, Mo, Rh, Ir, W or a compound.", "host": {"formula": "Mo3Si", "structure": "A15", "space group": "Pm-3n (223)", "a, b and c in r²SCAN, Å": [4.884, 4.884, 4.884]}, "jump": {"sites": "from the Mo site to another", "length, Å": 2.99, "in units of a, b and c": [0.5, 0.25, -0.25], "its path, in r²SCAN": "With its copies this jump leads through the whole crystal."}, "result": {"about": "K is the current's work over the whole jump, divided by the jump's length, the charge e and the current density. It's negative where the atom is pushed along the electrons' flow, towards the anode, and K over the metal's resistivity is the wind's part of this jump's effective charge Z*. The field's direct force isn't in it. An element's measured Z* combines all the jumps that carry it through the crystal, and a solute's also has the flow of vacancies around it.", "the wind's coefficient K, in µΩ·cm, for a current along the jump": {"r²SCAN": -78, "PBEsol": -85, "RPBE": -81, "LAK": -66}, "K with the Fermi level 0.05 eV lower and higher, in r²SCAN": [-81, -72], "direction": "As calculated, with the current along the jump, the wind pushes it along the electrons' flow in each method, and their range is 25% of their mean. K's real sign may be the opposite, since this method often had the wrong sign against the few, uncertain measurements in transition metals.", "the size of its mean force at 10 MA/cm², in r²SCAN, eV/µm": 0.078, "the highest energy over the start, with no current, eV": {"r²SCAN": 3.27, "PBEsol": 3.2, "RPBE": 2.97}, "rates": {"about": "The common logarithm of (kT/h) exp(−E/kT), per second, for this jump once the vacancy is there, with the highest energy as E. The prefactor is assumed, so it may be a power of ten or two off. In our tests, larger cells changed such barriers by up to 7%, or by up to about 2.5 powers of ten at 105 °C.", "105 °C": {"r²SCAN": -30.7, "PBEsol": -29.8, "RPBE": -26.7}, "400 °C": {"r²SCAN": -11.3, "PBEsol": -10.8, "RPBE": -9.1}}}, "along the path, in r²SCAN": {"the atom's progress along the jump at each image, Å": [-0.01, 0.24, 0.52, 0.84, 1.17, 1.49, 1.82, 2.15, 2.46, 2.75, 3.0], "energy at each image, eV": [0.0, 0.34, 1.19, 2.26, 3.03, 3.27, 3.03, 2.26, 1.19, 0.34, 0.0], "K in each stretch between images, µΩ·cm": [-43, 45, -36, -115, -212, -212, -115, -36, 45, -42], "its nearest atoms in r²SCAN, Å": {"at the start": ["1 Mo at 2.43", "1 Mo at 2.45", "1 Si at 2.70", "1 Si at 2.71", "1 Si at 2.72", "1 Si at 2.73", "1 Mo at 2.92"], "at the top": ["2 Si at 2.44", "2 Mo at 2.46", "1 Mo at 2.53"]}, "the whole defect's resistivity, µΩ·cm per at.%": {"by our script, with Ziman's formula, along the jump": {"at the start": 21.8, "at the middle image": 38.8}, "at the start, as a mean over directions": {"by that formula": 22.0, "by the program's own solver, in r²SCAN": 21.8}}}, "series": ["The electrons' wind on the host atoms in conductors for wiring"], "structures, in r²SCAN": {"crystal": {"primitive vectors, Å": [[4.8844, 0.0, 0.0], [0.0, 4.8844, 0.0], [0.0, 0.0, 4.8844]], "atoms, Å": ["Si 0 0 0", "Si 2.4422 2.4422 2.4422", "Mo 2.4422 0 3.6633", "Mo 2.4422 0 1.2211", "Mo 0 1.2211 2.4422", "Mo 0 3.6633 2.4422", "Mo 1.2211 2.4422 0", "Mo 3.6633 2.4422 0"], "supercell, in primitive vectors": [[2, 0, 2], [0, 2, 2], [0, -2, 2]]}, "the jump's two sites, Å": [[2.4422, 0.0, 3.6633], [4.8844, 1.2211, 2.4422]], "the atom and its nearest at the start, from its first site": ["Mo -0.007 -0.006 -0.004", "Mo -0.007 -0.006 -2.438", "Mo 0 0.004 2.449", "Si 0.041 2.402 -1.221", "Si 0.021 -2.424 -1.221", "Si 2.442 0.043 1.182", "Si -2.443 0.003 1.221", "Mo 2.443 -1.03 -1.221", "Mo 1.218 -2.419 1.226", "Mo -1.224 -2.44 1.221", "Mo -2.449 1.216 -1.221", "Mo -2.456 -1.223 -1.221", "Mo -1.228 2.441 1.221", "Mo 1.224 2.45 1.229", "Si 2.442 0.043 -3.624", "Si -2.443 0.003 -3.664", "Si -0.001 -2.44 3.664", "Si 0 2.441 3.664", "Mo 2.442 3.474 -1.222", "Mo 2.442 -3.544 -1.221"], "the atom and its nearest at the top, from its first site": ["Mo 1.22 0.81 -0.408", "Si 2.585 -0.088 1.405", "Si -0.141 2.626 -1.31", "Mo -0.085 -0.005 -2.328", "Mo 2.527 -1.11 -1.228", "Mo 1.22 2.602 1.38", "Mo 0.02 0.029 2.222", "Mo 2.423 3.445 -1.193", "Mo 3.652 2.422 1.212", "Mo -1.212 2.435 1.201", "Si 0.001 -2.401 -1.196", "Si 2.442 0.026 -3.621", "Mo 1.214 -2.419 1.206", "Mo 1.229 2.426 -3.641", "Mo -2.479 1.206 -1.237", "Mo 4.921 -0.016 -0.016", "Si -2.398 -0.008 1.173", "Si 4.84 2.394 -1.229"]}, "run_times": ["r²SCAN relaxation of the perfect crystal (8 atoms): 7 s on 8 vCPUs (AMD EPYC).", "r²SCAN relaxations and nudged elastic band in the DFT code, in which at least one calculation stopped for want of memory (127 atoms): 4,853 s on 16 vCPUs (AMD EPYC).", "r²SCAN relaxations and nudged elastic band in the DFT code (127 atoms): 220 s on one H200.", "r²SCAN single points along a jump, with their models in local orbitals, in the DFT code (127 atoms): 7,114 s on 32 vCPUs (Intel Xeon).", "PBEsol stresses of the perfect crystal, for its volume, in the DFT code (8 atoms): 12 s on 8 vCPUs (AMD EPYC).", "PBEsol single points along a jump, with their models in local orbitals, in the DFT code (127 atoms): 3,539 s on 32 vCPUs (Intel Xeon).", "RPBE stresses of the perfect crystal, for its volume, in the DFT code (8 atoms): 12 s on 8 vCPUs (AMD EPYC).", "RPBE single points along a jump, with their models in local orbitals, in the DFT code (127 atoms): 7,182 s on 32 vCPUs (Intel Xeon).", "LAK stresses of the perfect crystal, for its volume, in the DFT code (8 atoms): 23 s on 8 vCPUs (AMD EPYC).", "LAK single points along a jump, with their models in local orbitals, in the DFT code (127 atoms): 9,280 s on 32 vCPUs (Intel Xeon).", "r²SCAN residual resistivity in the DFT code (127 atoms): 810 s on 16 vCPUs (AMD EPYC)."]}